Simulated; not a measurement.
{"formula": "RbNdSiSe4", "space_group": "P2_1/m", "property": "refractive index and optical absorption", "method": {"name": "r²SCAN+rVV10 by independent particles, moved to HSE06's gap, without excitons, local fields, phonons or spin–orbit coupling", "program": "our DFT code", "known_error": "We have no test with 4f electrons held in the core, and in our tests on 54 other crystals with direct gaps over 1.2 eV, it missed the refractive index measured below the gap by 3% on average."}, "notes": ["The 4f electrons of Nd are held in the core, so every transition from or to them is missing, and the real crystal can absorb light below these onsets.", "The onsets share the error of HSE06's gap. In our tests on six semiconductors with 4f electrons in the core, HSE06's gap was narrower than the measured one, mostly an edge of absorption, by 0.35 eV on average and by up to 0.6.", "Coordinates of k are in the reciprocal axes of the conventional cell.", "The remaining notes are on the crystal's structure and ground state.", "Nd is calculated as trivalent, with its 4f electrons held in the core, so their moment and levels are left out. Its PAW file is pslibrary's, regenerated with an added f projector that was set by agreement with VASP.", "The gap in r²SCAN+rVV10 is usually too narrow, but the 4f levels that are left out, above all Pr's and Tb's, can really lie inside a wide gap, and make the real one narrower still."], "structure": {"cell": {"a": 6.714, "b": 6.927, "c": 9.248, "beta": 108.64}, "sites": [["Rb", "2e", 0.2355, 0.25, 0.4358], ["Nd", "2e", 0.2692, 0.25, 0.949], ["Si", "2e", 0.7105, 0.25, 0.8199], ["Se", "2e", 0.9078, 0.25, 0.0698], ["Se", "2e", 0.9038, 0.25, 0.662], ["Se", "4f", 0.4874, 0.5058, 0.78]], "relaxed_in": "r²SCAN+rVV10", "starting_structure": "a calculated one from the Alexandria database"}, "values": {"refractive_index_at_long_wavelengths": 2.32, "electronic_permittivity": 5.39, "refractive_index_at_589_nm": 2.45, "refractive_index_at_589_nm_by_polarisation": {"at 34° from c": 2.38, "along b": 2.46, "at 15° from a": 2.51}, "birefringence_at_long_wavelengths": 0.096, "birefringence_at_589_nm": 0.125, "abbe_number": 13, "onset_of_direct_absorption_at_1_per_μm_eV": 3.29, "onset_above_band_gap_eV": 0.55, "onset_of_direct_absorption_at_10_per_μm_eV": 3.58, "direct_absorption_at_589_nm_per_μm": 0, "efficiency_of_an_ideal_solar_cell_0.5_μm_thick_by_direct_absorption_percent": 2.6}, "ground_state": {"method": "r²SCAN+rVV10", "program": "our DFT code", "energy_above_hull_meV_per_atom": 0, "magnetic_order_without_4f_moments": "none"}, "notes_on_the_results": {"notes": ["Every transition is moved up by 0.49 eV, which makes the least direct gap 2.93 eV, as in HSE06. The band gap in HSE06 is 2.75 eV, and without phonons nothing is absorbed between the two.", "The transition across r²SCAN+rVV10's least direct gap, at a point near k = (0.39, 0, −0.23), is forbidden or nearly so: its Kane energy 2|p|²/m is under 0.01 eV. The first transition at that point whose mean Kane energy is 1 eV or more lies 1.31 eV higher.", "Direct absorption that is under 1 per μm, but can still matter in a thick piece, begins at the least direct gap of 2.93 eV.", "Some polarisation reaches 1 per μm at 3.07 eV, and at 3.41 eV all of them do, a spread of 0.33 eV. The first polarisation lies along b and the last nearly perpendicular to the bc plane, 90° apart.", "Up to 10 eV, the mean ε₂, smoothed by 0.1 eV, has a peak of 8.7 at 6.9 eV.", "Sunlight (AM1.5G) offers 3.5 mA/cm² above the band gap of 2.75 eV, of which a film 500 nm thick on a mirror, with no reflection at its front, absorbs 1.2 by direct transitions. With only the radiative loss of a perfect absorber with that gap, a film's efficiency would be 2.6%."]}, "run_times": {"this_property": ["Our DFT code, HSE06 single point with band energies (14 atoms, 24 k-points, bands at 7 k-points): 2.1 min on 16 vCPUs (AMD EPYC).", "Our DFT code, r²SCAN+rVV10 single point with independent-particle optics (14 atoms, 48 k-points, 24-point k-mesh for the optics, 170 bands, k·p interpolation between the k-points): 3.6 min on 4 vCPUs (Intel Xeon).", "Our DFT code, r²SCAN+rVV10 single point with independent-particle optics (14 atoms, 48 k-points, 1 k-point for the optics, 37 empty bands): 1.7 min on 4 vCPUs (Intel Xeon).", "Together these used 54 vCPU-minutes."]}}